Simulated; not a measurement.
{"formula": "CuFeRhS4", "space_group": "P4_122", "property": "magnetic ground state among collinear orders", "method": {"name": "r²SCAN", "program": "dft", "known_error": "On insulators without a U in our tests, it told rightly whether a magnet has a net moment or is an antiferromagnet in 124 of 135, missed measured ordered moments by 0.4 μB on average, and gave an order to 9 of 22 that really have none. Its competing phases and elements may have used any of our builds. Put on one zero, their energies agreed within 0.13 meV per atom in nine of ten, but about one magnetic run in fifty ended in another state."}, "notes": ["The moments are spins alone, and a site's is that within a sphere whose radius is about 0.4 of its atom's shortest bond.", "r²SCAN's large moments can open a gap in a chalcogenide or pnictide of Fe, Co or Ni that is really a metal, as FeSe is, though a real gap may also be over twice as wide."], "caution": "Some of these results are doubtful; see the notes after them.", "structure": {"cell": {"a": 6.868, "c": 9.714}, "sites": [["Cu", "4c", 0.2533, 0.2533, 0.375], ["Fe", "4a", 0, 0.2478, 0], ["Rh", "4b", 0.5, 0.2434, 0], ["S", "8d", 0.0126, 0.2439, 0.7625], ["S", "8d", 0.246, 0.476, 0.9928]], "relaxed_in": "r²SCAN", "starting_structure": "a calculated one from the Open Quantum Materials Database"}, "values": {"magnetic_order": "antiferromagnetic", "kind_of_order_is_decided_in_this_method": true, "net_moment_μB_per_formula_unit": 0.0, "site_moments_μB": {"Fe": [2.06, -2.06]}, "list_of_orders": [{"order": "spins opposed in half of the Fe–Fe pairs at 3.40 Å, half at 5.97 Å and all at 5.99 Å", "energy_meV_per_magnetic_atom": -13.7}, {"order": "the ground state's order (spins opposed in all of the Fe–Fe pairs at 3.40 Å, all at 5.97 Å and none at 5.99 Å)", "energy_meV_per_magnetic_atom": -13.3}, {"order": "spins opposed in half of the Fe–Fe pairs at 3.40 Å, half at 5.97 Å and none at 5.99 Å", "energy_meV_per_magnetic_atom": -13.0}, {"order": "spins opposed in none of the Fe–Fe pairs at 3.40 Å, all at 5.97 Å and all at 5.99 Å", "energy_meV_per_magnetic_atom": -13.0}, {"order": "parallel spins", "energy_meV_per_magnetic_atom": 0}]}, "ground_state": {"method": "r²SCAN", "program": "dft", "energy_above_hull_meV_per_atom": 31}, "notes_on_the_results": {"notes": ["By their coarse meshes of k-points, the list's energies can be several meV off.", "Spins are opposed in all of the Fe–Fe pairs at 3.42 Å. The spins form alternating (001) layers, 2.4 Å apart.", "This is the lowest state found from 13 collinear starts. The list's distances and energies, per Fe, are from rougher runs with fewer k-points, on the structure relaxed from parallel spins. With the two compared states relaxed and with the full k-points, this state lies 15.0 meV per Fe below parallel spins. The order that is lowest in the list ends 0.5 meV per Fe above this one. The list leaves out further states, from −10.4 up."]}}